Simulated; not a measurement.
{"formula": "BiSe", "space_group": "P-3m1", "property": "Raman spectrum", "method": {"name": "harmonic modes at Γ, from force constants by displacements in r²SCAN+rVV10", "program": "The DFT code, with our own scripts for the modes and their symmetries", "known_error": "In our tests on 8 metals, half of 23 measured Raman lines were met within 2.1%, but three were 13 to 15% off."}, "notes": ["Only a few kinds of bond are examined in naming a mode's motion, so it may also stretch others.", "The lines' areas aren't calculated.", "The k-points can move a metal's low modes far: in our tests a denser mesh raised one by half in one metal, and made a large imaginary one real in another.", "The vibrations are calculated without spin–orbit coupling, which can shift them with such heavy atoms."], "caution": "Some of these results are doubtful; see the notes after them.", "structure": {"cell": {"a": 4.211, "c": 23.486}, "sites": [["Bi", "2c", 0, 0, 0.1227], ["Bi", "2d", "1/3", "2/3", 0.2838], ["Bi", "2d", "1/3", "2/3", 0.5375], ["Se", "2c", 0, 0, 0.3495], ["Se", "2d", "1/3", "2/3", 0.0585], ["Se", "2d", "1/3", "2/3", 0.7958]], "relaxed_in": "r²SCAN+rVV10", "starting_structure": "a calculated one from the Materials Project"}, "values": {"lines_allowed_by_symmetry": 12, "strongest_line_cm-1": null, "strongest_line_percent_of_area": null, "strongest_line_efficiency_1e-9_per_cm_per_sr": null, "total_efficiency_1e-9_per_cm_per_sr": null, "lines": [{"frequency_cm-1": 16, "symmetry": "Eg", "kinetic_energy_and_motion": "Bi 73%, Se 27%"}, {"frequency_cm-1": 24, "symmetry": "A1g", "kinetic_energy_and_motion": "Bi 65%, Se 35%"}, {"frequency_cm-1": 40, "symmetry": "Eg", "kinetic_energy_and_motion": "Bi 84%, Se 16%"}, {"frequency_cm-1": 70, "symmetry": "A1g", "kinetic_energy_and_motion": "Bi 68%, Se 32%"}, {"frequency_cm-1": 86, "symmetry": "Eg", "kinetic_energy_and_motion": "Se 76%, Bi 24%; stretches Bi–Se"}, {"frequency_cm-1": 104, "symmetry": "Eg", "kinetic_energy_and_motion": "Bi 100%; stretches Bi–Bi"}, {"frequency_cm-1": 130, "symmetry": "A1g", "kinetic_energy_and_motion": "Bi 98%; stretches Bi–Bi"}, {"frequency_cm-1": 131, "symmetry": "Eg", "kinetic_energy_and_motion": "Se 86%; stretches Bi–Se"}, {"frequency_cm-1": 138, "symmetry": "Eg", "kinetic_energy_and_motion": "Se 94%; stretches Bi–Se"}, {"frequency_cm-1": 155, "symmetry": "A1g", "kinetic_energy_and_motion": "Se 99%; stretches Bi–Se"}, {"frequency_cm-1": 170, "symmetry": "A1g", "kinetic_energy_and_motion": "Se 63%, Bi 37%; stretches Bi–Se"}, {"frequency_cm-1": 175, "symmetry": "A1g", "kinetic_energy_and_motion": "Se 68%, Bi 32%; stretches Bi–Se"}], "optical_modes_by_where_symmetry_allows_them": {"Raman": "6A1g + 6Eg", "infrared": "5A2u + 5Eu"}}, "ground_state": {"method": "r²SCAN+rVV10", "program": "dft", "energy_above_hull_meV_per_atom": 5, "magnetic_order": "none"}, "notes_on_the_results": {"notes": ["In r²SCAN+rVV10 the crystal has no gap, so any laser would be in resonance.", "The lowest frequency is too near zero to tell whether the crystal would distort, since for such a vibration a real one under 20 cm⁻¹ can't be told from an imaginary one.", "A separate calculation of its harmonic spectrum, by frozen waves, found no imaginary mode at its own wavevectors.", "The remaining notes are on the crystal's structure and ground state.", "Learned potentials relaxed some other structures of this formula and put them higher, and DFT didn't calculate them, so one may still be lower.", "The ground state's bands, in r²SCAN+rVV10, touch or overlap only slightly, and that functional can close a real gap."]}, "run_times": {"this_property": ["r²SCAN+rVV10 finite-difference Γ-point phonons with their ground state (12 atoms, 288 k-points): 8.4 min on 16 vCPUs (AMD EPYC)."]}}